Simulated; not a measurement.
{"material": "amorphous Ba₀.₈Ge₀.₂O₁.₂ on GaSb", "family": "amorphous insulators on silicon, germanium and other cubic channels", "design": {"channel": "GaSb", "host": "Ba", "guest": "Ge", "share": 0.2, "nitrogen": 0}, "what": "one cell of amorphous Ba₀.₈Ge₀.₂O₁.₂", "formula": "Ba36Ge9O54", "method": "Quenched from the melt with the learned potential PET-MAD, which also gave the vibrations, and relaxed with its cell in r²SCAN (our DFT code). The gap with vibrations is from one snapshot, so its difference from the gap at rest is noisy. A gap is at Γ. It passes over one filled level for every 20 anions, and up to as many empty ones that are spread over fewer than ten atoms. Our DFT code is version 0.2.0, and VASP is version 6.6.1, in our patched build r10. PET-MAD gives forces in two ways, as the gradient of its energy and by a quicker direct prediction, which needn't agree with it. This cell was quenched with the gradient, and the glasses in the method's own check against measurements with the direct forces. The optical permittivity is from r²SCAN in VASP.", "check_against_measurements": {"summary": "This method failed its check, against internal photoemission from one group on 12 channels and photoemission from seven groups on silicon. Between channels, a change in the insulator's conduction edge over the channel's valence edge was 0.68 eV off (root mean square), where 0.5 was allowed and predicting no change gives 0.70. A change of insulator was 0.69 eV off for electrons, against 0.64, and 0.87 for holes, against 0.92. Without silica, both were about twice as far off as predicting no change. Against internal photoemission, the conduction edges of insulators other than silica lay 0.5 eV too low on silicon, on average, and 0.5 eV too high on germanium. Barriers for holes were 0.7 eV too high on average, and Al₂O₃'s and HfO₂'s on silicon 0.9 to 2.3 eV too high. Nine of the alloy channels weren't compared, SiGe among them. The channel's gap, which the barrier for electrons subtracts, is unchecked, as are the density, the permittivity and the bonds.", "properties": {}}, "caveats": ["By our own rule, a cell is partly crystallised if its cations' strongest Bragg peak is over half a perfect crystal's. Glassy ones have 0.15 to 0.4 of it, and some lie between.", "The hybrid's gaps of these glasses can miss those of real films by about 2 eV either way. Silica's is 9.9 eV against a measured 8.9 (Afanas'ev and Stesmans, 2000)."], "quench_ps": 13.8, "partly_crystallised": false, "density_g_cm3": 5.081, "optical_permittivity_zz": 3.28, "gap_ev": {"r2scan": 3.025, "hse06": 3.923, "dielectric_dependent_pbe0": 5.11, "dielectric_dependent_pbe0_with_vibrations": 4.917}, "cations": {"Ba": {"anions_around": 5.528, "median_bond_angstrom": 2.717}, "Ge": {"anions_around": 4.0, "median_bond_angstrom": 1.767}}, "largest_force_left_ev_angstrom": 0.144, "structure_from_learned_potential": {"lattice_angstrom": [[12.964, 0.0, 0.0], [0.0, 12.964, 0.0], [0.0, 0.0, 12.964]], "sites_fractional": [["O", 0.121, 0.357, 0.714], ["Ba", 0.4267, 0.8404, 0.7462], ["O", 0.0598, 0.3229, 0.1035], ["O", 0.8713, 0.4165, 0.0464], ["Ba", 0.4032, 0.5791, 0.6293], ["Ba", 0.1092, 0.2617, 0.2985], ["O", 0.4612, 0.8018, 0.5439], ["Ba", 0.7778, 0.2981, 0.9086], ["O", 0.2392, 0.1016, 0.4219], ["O", 0.8615, 0.9894, 0.595], ["Ba", 0.5547, 0.2318, 0.6941], ["O", 0.4204, 0.9533, 0.898], ["Ge", 0.317, 0.139, 0.0799], ["O", 0.6391, 0.5808, 0.2387], ["O", 0.2644, 0.3474, 0.423], ["Ba", 0.3666, 0.0007, 0.5195], ["Ba", 0.0076, 0.7846, 0.9019], ["Ba", 0.1598, 0.9934, 0.2535], ["O", 0.4447, 0.1242, 0.1267], ["Ba", 0.8739, 0.0426, 0.2022], ["O", 0.0226, 0.1821, 0.6154], ["O", 0.444, 0.4483, 0.9829], ["Ba", 0.3697, 0.8652, 0.0745], ["Ba", 0.6745, 0.0013, 0.5885], ["O", 0.288, 0.6831, 0.0809], ["O", 0.7276, 0.1186, 0.3266], ["Ge", 0.0032, 0.3094, 0.663], ["O", 0.8809, 0.7385, 0.0528], ["O", 0.6303, 0.7026, 0.9915], ["Ba", 0.387, 0.2134, 0.3194], ["Ba", 0.4929, 0.6229, 0.1114], ["O", 0.6309, 0.8049, 0.6829], ["Ba", 0.26, 0.4064, 0.0995], ["O", 0.6759, 0.207, 0.5248], ["O", 0.8521, 0.2124, 0.0876], ["O", 0.3133, 0.2029, 0.9603], ["Ge", 0.6271, 0.1698, 0.404], ["O", 0.2525, 0.2096, 0.1773], ["O", 0.5982, 0.624, 0.5505], ["Ba", 0.0442, 0.0035, 0.521], ["Ba", 0.576, 0.4674, 0.3717], ["Ba", 0.7551, 0.6779, 0.3707], ["Ba", 0.6168, 0.9299, 0.2664], ["O", 0.194, 0.8399, 0.8314], ["O", 0.7696, 0.4638, 0.4245], ["O", 0.2447, 0.7068, 0.665], ["Ba", 0.7326, 0.8629, 0.9905], ["O", 0.4864, 0.8056, 0.2152], ["Ba", 0.9548, 0.5026, 0.3743], ["Ba", 0.7821, 0.4852, 0.6011], ["O", 0.9946, 0.0997, 0.3487], ["O", 0.6681, 0.8262, 0.4695], ["O", 0.917, 0.3343, 0.2641], ["Ge", 0.2918, 0.4638, 0.357], ["O", 0.2096, 0.4606, 0.9229], ["O", 0.5774, 0.2715, 0.3303], ["O", 0.347, 0.5555, 0.4397], ["Ba", 0.6446, 0.2119, 0.1479], ["Ba", 0.387, 0.7418, 0.3648], ["O", 0.8585, 0.8846, 0.8357], ["O", 0.5762, 0.2744, 0.9169], ["O", 0.8914, 0.6267, 0.5452], ["Ba", 0.8675, 0.2303, 0.4408], ["O", 0.5318, 0.0744, 0.4225], ["O", 0.5045, 0.4201, 0.7696], ["Ge", 0.1783, 0.8223, 0.6958], ["O", 0.2352, 0.8333, 0.3087], ["Ba", 0.8728, 0.0685, 0.7695], ["Ba", 0.7614, 0.5743, 0.0857], ["O", 0.9062, 0.312, 0.759], ["Ge", 0.907, 0.78, 0.1797], ["O", 0.9287, 0.6667, 0.2537], ["O", 0.6822, 0.1027, 0.7716], ["Ge", 0.5435, 0.4068, 0.9029], ["Ba", 0.2259, 0.234, 0.5731], ["O", 0.387, 0.4325, 0.2638], ["Ba", 0.2613, 0.0376, 0.8437], ["O", 0.675, 0.0303, 0.0934], ["Ba", 0.265, 0.6414, 0.8931], ["O", 0.05, 0.8139, 0.6552], ["O", 0.2485, 0.0223, 0.067], ["O", 0.1749, 0.5006, 0.296], ["O", 0.9657, 0.3862, 0.5556], ["O", 0.0222, 0.6137, 0.8165], ["Ba", 0.8537, 0.7986, 0.6514], ["Ba", 0.621, 0.6368, 0.8181], ["Ba", 0.0663, 0.5932, 0.637], ["Ba", 0.0261, 0.4396, 0.8991], ["O", 0.0121, 0.8656, 0.1778], ["Ba", 0.1476, 0.6925, 0.2139], ["Ge", 0.9269, 0.3215, 0.1276], ["O", 0.4381, 0.6644, 0.8002], ["O", 0.3758, 0.1558, 0.6726], ["O", 0.2327, 0.9368, 0.6457], ["Ge", 0.5905, 0.7605, 0.5597], ["Ba", 0.5526, 0.0789, 0.9382], ["O", 0.666, 0.4659, 0.9205], ["Ba", 0.3117, 0.3414, 0.8282], ["O", 0.7952, 0.844, 0.2246]]}, "structure_after_r2scan": {"lattice_angstrom": [[13.231, -0.271, 0.04], [-0.271, 13.001, 0.406], [0.04, 0.406, 12.293]], "sites_fractional": [["O", 0.1257, 0.3247, 0.7361], ["Ba", 0.4349, 0.8424, 0.7244], ["O", 0.9471, 0.2454, 0.0871], ["O", 0.9328, 0.4649, 0.0859], ["Ba", 0.3532, 0.6066, 0.5764], ["Ba", 0.1169, 0.2466, 0.2725], ["O", 0.442, 0.7807, 0.5002], ["Ba", 0.8, 0.2761, 0.9351], ["O", 0.2174, 0.0798, 0.3974], ["O", 0.8452, 0.9715, 0.6036], ["Ba", 0.5411, 0.2108, 0.6747], ["O", 0.4069, 0.9268, 0.8926], ["Ge", 0.3348, 0.1418, 0.0999], ["O", 0.5885, 0.5795, 0.1806], ["O", 0.251, 0.3309, 0.4396], ["Ba", 0.3006, 0.9144, 0.4647], ["Ba", 0.0085, 0.7696, 0.9277], ["Ba", 0.1178, 0.9729, 0.2374], ["O", 0.4302, 0.0828, 0.1822], ["Ba", 0.8507, 0.0857, 0.2035], ["O", 0.0032, 0.1728, 0.6271], ["O", 0.5068, 0.4134, 0.983], ["Ba", 0.3436, 0.8748, 0.0887], ["Ba", 0.6683, 0.984, 0.55], ["O", 0.332, 0.6682, 0.1027], ["O", 0.7129, 0.1231, 0.3591], ["Ge", 0.008, 0.2994, 0.6773], ["O", 0.8693, 0.7154, 0.0994], ["O", 0.6885, 0.7083, 0.9043], ["Ba", 0.3739, 0.1967, 0.3597], ["Ba", 0.518, 0.6753, 0.0017], ["O", 0.622, 0.7924, 0.6302], ["Ba", 0.347, 0.4559, 0.1287], ["O", 0.68, 0.2799, 0.51], ["O", 0.7601, 0.3374, 0.1349], ["O", 0.3904, 0.1743, 0.9722], ["Ge", 0.6224, 0.2033, 0.4122], ["O", 0.3012, 0.2517, 0.1666], ["O", 0.5754, 0.6158, 0.506], ["Ba", 0.0178, 0.9893, 0.5262], ["Ba", 0.6241, 0.4704, 0.3578], ["Ba", 0.8067, 0.7027, 0.435], ["Ba", 0.5825, 0.9749, 0.2465], ["O", 0.1828, 0.8441, 0.8473], ["O", 0.7972, 0.5154, 0.4208], ["O", 0.241, 0.7552, 0.647], ["Ba", 0.747, 0.8568, 0.0326], ["O", 0.5307, 0.8361, 0.1235], ["Ba", 0.9834, 0.4983, 0.3727], ["Ba", 0.7924, 0.4455, 0.6221], ["O", 0.9854, 0.1025, 0.3514], ["O", 0.6345, 0.8162, 0.3966], ["O", 0.9317, 0.331, 0.2906], ["Ge", 0.2426, 0.4606, 0.3923], ["O", 0.2471, 0.4574, 0.959], ["O", 0.5598, 0.2823, 0.3155], ["O", 0.1794, 0.5436, 0.4773], ["Ba", 0.5784, 0.2473, 0.1146], ["Ba", 0.4732, 0.6915, 0.2764], ["O", 0.8707, 0.9064, 0.8832], ["O", 0.6102, 0.2501, 0.8884], ["O", 0.8524, 0.6302, 0.6276], ["Ba", 0.8744, 0.2191, 0.4594], ["O", 0.5275, 0.1186, 0.4759], ["O", 0.5232, 0.4058, 0.7479], ["Ge", 0.1609, 0.8439, 0.7062], ["O", 0.2548, 0.8447, 0.2935], ["Ba", 0.8482, 0.0687, 0.7682], ["Ba", 0.7549, 0.5537, 0.0549], ["O", 0.9077, 0.3032, 0.7722], ["Ge", 0.9491, 0.7748, 0.1925], ["O", 0.9724, 0.6985, 0.3135], ["O", 0.651, 0.0542, 0.7385], ["Ge", 0.584, 0.3828, 0.8739], ["Ba", 0.2087, 0.1868, 0.5918], ["O", 0.3615, 0.5254, 0.3642], ["Ba", 0.2637, 0.0427, 0.8533], ["O", 0.682, 0.0668, 0.0873], ["Ba", 0.2594, 0.6469, 0.8926], ["O", 0.0337, 0.8122, 0.6765], ["O", 0.2315, 0.055, 0.0814], ["O", 0.173, 0.4561, 0.2694], ["O", 0.9714, 0.3853, 0.567], ["O", 0.0738, 0.6008, 0.842], ["Ba", 0.8148, 0.7934, 0.7293], ["Ba", 0.6108, 0.6044, 0.7425], ["Ba", 0.049, 0.6116, 0.6444], ["Ba", 0.0637, 0.4207, 0.9288], ["O", 0.0697, 0.7998, 0.1282], ["Ba", 0.1819, 0.6738, 0.2458], ["Ge", 0.8935, 0.3481, 0.1543], ["O", 0.4336, 0.6583, 0.7794], ["O", 0.3529, 0.1792, 0.7167], ["O", 0.1958, 0.9688, 0.6475], ["Ge", 0.5705, 0.7506, 0.5073], ["Ba", 0.5558, 0.0487, 0.9253], ["O", 0.7037, 0.4491, 0.8689], ["Ba", 0.3406, 0.3354, 0.8448], ["O", 0.8975, 0.8936, 0.2185]]}, "run_times": ["r²SCAN and HSE06 on the channel's crystal in our DFT code (8 atoms): 64 s on 16 vCPUs (AMD EPYC).", "melt and quench of the insulator on the channel with PET-MAD, 10 runs (243 atoms): 666 to 3,093 s each on 16 vCPUs (AMD EPYC, Intel Xeon).", "r²SCAN relaxation of the stack in our DFT code, 10 runs (243 atoms): 465 to 885 s each on 16 vCPUs (AMD EPYC, Intel Xeon).", "melt, quench and vibrations of the glass with PET-MAD, on its energy's gradient, 6 runs (99 atoms): 2,033 to 2,617 s each on 4 vCPUs (Intel Xeon).", "r²SCAN relaxation of the glass in our DFT code, 6 runs (99 atoms): 360 to 919 s each on 16 vCPUs (AMD EPYC, Intel Xeon).", "levels of the glass in our DFT code, once with HSE06 and twice with dielectric-dependent PBE0, 6 runs (99 atoms): 356 to 671 s each on 16 vCPUs (AMD EPYC, Intel Xeon)."]}